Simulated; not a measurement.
{"step": "AlH2(N(CH3)2)* → AlH(N(CH3)2)* + H*", "face": "Al₃Ti(110)", "about": "Part of a network of reactions for the thermal atomic layer deposition of Al3Ti on itself. The slab was cut from the crystal at rev-vdW-DF2's lattice (a = 3.833, c = 8.610 Å), and is 8.1 Å thick, with its lowest 57% of atoms held and Al outermost. In rev-vdW-DF2 it had the lowest surface energy of 23 endings of 9 low-index faces that aren't polar, each in its smallest cell, at chemical potentials midway between those of the film's equilibria with its two neighbouring solids. In rev-vdW-DF2's tests of this slab with Cl, CO and an adatom, a finer k-mesh than the energies' moved an energy of adsorption by up to 0.03 eV (1.9%), a wider cell (where the site was the same) by 0.007 eV (0.5%), and more held layers by 0.07 eV (4.5%), where the percentages are of those energies' mean size.", "method": "Plane-wave PAW DFT in our DFT code. rev-vdW-DF2 made the structures and vibrations, from starts that learned potentials proposed, and r²SCAN+rVV10, optB88-vdW and RPBE are single points on those structures. optB88-vdW is close kin to rev-vdW-DF2, so their agreement shows little, and RPBE has no dispersion, so it binds large fragments too weakly. A star marks what is adsorbed. Each fragment is alone in its cell on a clean face, where a film that grows is crowded and rough. Energies are electronic, with no zero-point energy unless they say so. The slab is Al66Ti18, with its lowest 48 atoms held, in a cell of 1.40 nm² by 25 Å, with a dipole correction. Its k-mesh is 2×2 shifted for structures and 3×3 shifted for energies, which are extrapolated from a Gaussian smearing of 0.2 eV. Each energy had a search for lower electronic states. rev-vdW-DF2's also tested for a magnet, and the other methods have spin only where it found one. Wavenumbers are with the slab held still, so by the reduced mass the stretch of a bond to one of its atoms is too low, by up to about half where that atom is much the lighter. Reactants and products are each at their lowest found, and apart, from runs that aren't among those timed here. Free molecules and solids were relaxed in rev-vdW-DF2 too, in cells and meshes of their own, and each method has one cutoff for them and the slab. Atoms count as bonded within 1.22 times the sum of their covalent radii plus 0.1 Å, and hollows of different stacking aren't told apart.", "search": "The learned potential PET-MAD began 18 scans and 40 guesses with the bonds half made, and refined the lowest, which it also tried at 24 other places. Another learned potential climbed from 32 copies of the lowest tops. DFT tried 3 of the lowest paths, and a lower one may exist. Moves between sites and conformers are taken to be faster than the step. One calculator jumped between all these structures, which is the likely cause of any warning on its trajectory's energy.", "known_errors": ["Against 15 barriers of small molecules on Ru, Rh, Ir and NiAl, derived from measurements (three are those of functionals that match molecular beams, one of them RPBE), the mean absolute error was 0.41 eV (46% of the mean size) in rev-vdW-DF2, 0.50 (55%) in r²SCAN+rVV10, 0.35 (39%) in optB88-vdW and 0.16 (18%) in RPBE. On average rev-vdW-DF2 put the 7 from the gas 0.56 eV (77%) too low, the 5 splittings on the surface 0.29 eV (31%) too low and the 3 recombinations 0.28 eV (22%) too high. In rev-vdW-DF2, 29 differences between them of over 0.2 eV (0.87 on average) were 58% off, and 86% had the right sign. So rev-vdW-DF2 missed our pass mark (0.2 eV and 25%, with differences under 50% off and 85% right in sign). RPBE met it. Trends between faces are barely tested. No measured case had a halogen, a precursor or a large ligand, or was on Mo or a silicide.", "In all 26 whole reactions that were checked against tabulated enthalpies (of metal halides, carbonyls and RuO₄), all four methods put the way from the gaseous precursor to the film too far uphill, by a mean 1.6 to 1.9 eV a molecule (47% to 57% of the mean size). Their spread doesn't show this error, and how it's shared among the steps is unknown.", "A random 162 steps were searched again on PET-MAD alone, about three times as hard and from another seed. In rev-vdW-DF2 its top was over 0.1 eV lower (about 14% of a typical barrier) in 24, and that much higher in 11. Only 10 of the lower ones were converged saddles that lead to the products, and those were at most 0.5 eV lower.", "As a test of the program alone, VASP made r²SCAN+rVV10 single points on the same structures for 1099 steps of smaller fragments without spin. Its barriers differed from our DFT code's by a mean 0.004 eV (0.6% of their mean size), and by at most 0.03."], "outcome": "The top is a saddle that was converged on DFT's forces, with a negative curvature along its mode. DFT relaxations from its two sides gave the structures before and after it. Those could stop at 0.05 eV/Å, so either may be a shelf and no true minimum.", "top_above_the_reactants_eV": {"rev-vdW-DF2": 0.4, "r²SCAN+rVV10": 0.43, "optB88-vdW": 0.41, "RPBE": 0.4, "range": "0.03 eV, 7% of their mean size (0.03 eV without RPBE)"}, "top_above_the_free_molecule_eV": {"rev-vdW-DF2": -1.86, "r²SCAN+rVV10": -2.09, "optB88-vdW": -1.81, "RPBE": -1.01, "range": "1.08 eV, 64% of their mean size (0.28 eV without RPBE)", "signs": "agree"}, "reaction_energy_eV": {"rev-vdW-DF2": 0.04, "r²SCAN+rVV10": 0.05, "optB88-vdW": 0.09, "RPBE": 0.11, "range": "0.07 eV, of values near zero (0.05 eV without RPBE)", "signs": "agree"}, "rates": {"about": "By transition-state theory, at kT/h over the highest in free energy of the top and the two sides, with no tunnelling, diffusion or count of equivalent paths. Where two fragments meet, a constant is per site, and is to be multiplied by both coverages. The adsorbate's atoms vibrate harmonically on a rigid slab, with imaginary modes and those under 50 cm⁻¹ raised to that, which understates the entropy of what is loosely bound.", "°C": [200, 300, 400], "forward": {"rev-vdW-DF2_zero_point_change_to_the_top_eV": -0.07, "rev-vdW-DF2_prefactor_over_the_top_at_300_°C_per_s": "1.6e+13", "log10_rate_constant_per_s": {"rev-vdW-DF2": [9.6, 10.3, 10.8], "r²SCAN+rVV10": [9.3, 10.0, 10.6], "optB88-vdW": [9.4, 10.1, 10.7], "RPBE": [9.5, 10.2, 10.7], "range": [0.3, 0.3, 0.2], "range_without_RPBE": [0.3, 0.3, 0.2]}}, "backward": {"rev-vdW-DF2_zero_point_change_to_the_top_eV": -0.05, "rev-vdW-DF2_prefactor_over_the_top_at_300_°C_per_s": "1.0e+13", "log10_rate_constant_per_s": {"rev-vdW-DF2": [9.6, 10.3, 10.7], "r²SCAN+rVV10": [9.5, 10.1, 10.6], "optB88-vdW": [10.0, 10.5, 11.0], "RPBE": [10.3, 10.8, 11.2], "range": [0.8, 0.7, 0.6], "range_without_RPBE": [0.5, 0.4, 0.4]}}, "from_the_gas": {"about": "Of an ideal gas that is trapped at every collision, and then either leaves or takes this step, on 15 sites a nm².", "collisions_per_site_and_s_at_10_Pa": [9400.0, 8600.0, 7900.0], "log10_chance_per_collision": {"rev-vdW-DF2": [0.0, 0.0, 0.0], "r²SCAN+rVV10": [0.0, 0.0, 0.0], "optB88-vdW": [0.0, 0.0, 0.0], "RPBE": [0.0, 0.0, 0.0], "range": [0.0, 0.0, 0.0], "range_without_RPBE": [0.0, 0.0, 0.0]}}}, "in_rev-vdW-DF2": {"apart": {"AlH2(N(CH3)2)*": "Al to 4 Al and 1 Ti; N to 1 Al; H to 1 Al", "AlH(N(CH3)2)*": "Al to 4 Al and 1 Ti; N to 1 Al", "H*": "H to 2 Al and 1 Ti"}, "along_the_path": {"before": {"eV_against_the_top_on_the_structures_mesh": -0.4, "parting_Al1–H12_Å": 1.82, "bonded": "Al to 4 Al and 1 Ti; N to 1 Al; H to 1 Al"}, "top": {"eV_against_the_top_on_the_structures_mesh": 0.0, "parting_Al1–H12_Å": 3.12, "bonded": "Al to 4 Al and 1 Ti; N to 1 Al; H to 1 Al"}, "after": {"eV_against_the_top_on_the_structures_mesh": -0.08, "parting_Al1–H12_Å": 3.56, "bonded": "Al to 4 Al and 1 Ti; N to 1 Al; H to 2 Al"}}, "at_the_top": {"bonds_to_the_slab_Å": {"Al1–Ti(s)": [2.7], "Al1–Al(s)": [2.8, 2.84, 2.94, 3.04], "N6–Al(s)": [2.0], "H12–Al(s)": [1.67]}, "own_bonds_Å": {"Al1–N6": 1.99, "C2–N6": 1.48, "N6–C7": 1.48, "Al1–H11": 1.61}, "bader_charge_e": -1.2, "bader_charges_e": {"Al1": 1.15, "C2": 0.29, "N6": -1.51, "C7": 0.29}, "work_function_eV": {"clean": 4.3, "with_it": 4.11}, "d_band_centre_of_the_bonded_atoms_when_clean_eV": 1.23, "largest_move_of_a_slab_atom_Å": 0.18, "wavenumbers_cm-1": "442i 82 100 115 175 191 228 241 246 268 307 391 426 428 486 612 883 1022 1073 1093 1138 1205 1384 1411 1416 1432 1436 1451 1491 1770 2883 2893 2939 2954 2964 2997", "structure_Å": "Al1 0.00 0.00 1.40; C2 0.62 2.38 2.93; H3 -0.30 2.76 2.47; H4 0.35 1.91 3.90; H5 1.29 3.23 3.12; N6 1.27 1.39 2.05; C7 2.49 0.87 2.72; H8 2.22 0.39 3.68; H9 3.20 1.69 2.93; H10 2.99 0.13 2.08; H11 -0.80 -0.48 2.72; H12 2.32 -2.09 1.47; Ti(s) 0.03 -0.14 -1.29; Al(s) -1.35 -2.32 -0.04; Al(s) 1.49 2.02 0.16; Al(s) 1.38 -2.24 0.09; Al(s) -1.34 2.01 -0.09"}}, "notes": ["No barrier was sought between the gas and its adsorbed state."], "run_times": ["a search for a fragment's poses with the learned potential PET-MAD (96 atoms): 666 s on 16 vCPUs (Intel Xeon).", "a search for a step's saddles with the learned potential PET-MAD (96 atoms): 689 s on 16 vCPUs (AMD EPYC).", "rev-vdW-DF2 search for a saddle and its ends in our DFT code, with the learned potential PET-MAD choosing the steps, 2 runs (96 atoms): 209 to 445 s each on 16 vCPUs (AMD EPYC).", "rev-vdW-DF2 relaxation of a slab in our DFT code (84 atoms): 22 s on 16 vCPUs (AMD EPYC).", "rev-vdW-DF2 single point on a slab in our DFT code, with a search for lower electronic states, 3 runs (84 to 96 atoms): 16 to 764 s each on 16 vCPUs (AMD EPYC, Intel Xeon).", "r²SCAN+rVV10 single point on a slab in our DFT code, with a search for lower electronic states, 2 runs (84 to 96 atoms): 87 to 91 s each on 16 vCPUs (AMD EPYC).", "optB88-vdW single point on a slab in our DFT code, with a search for lower electronic states, 2 runs (84 to 96 atoms): 23 to 41 s each on 16 vCPUs (AMD EPYC).", "RPBE single point on a slab in our DFT code, with a search for lower electronic states, 2 runs (84 to 96 atoms): 21 to 123 s each on 16 vCPUs (AMD EPYC, Intel Xeon).", "searches for saddles and their ends with a learned potential, and not DFT (96 atoms): 36 s on one shared H100.", "rev-vdW-DF2 force constants of an adsorbate by finite differences in our DFT code, 2 runs (96 atoms): 638 to 1,441 s each on 16 vCPUs (Intel Xeon)."]}